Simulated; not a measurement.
{"formula": "Ba2TiSi2O8", "space_group": "P4bm", "property": "point defect", "of": {"defect": "Ti vacancy"}, "method": {"name": "r²SCAN supercell at one k-point, searched from several starting structures in PBEsol, corrected for its size, and set against HSE06's band edges", "program": "VASP 6.6.1, with our DFT code for the band edges and the permittivity, and pydefect 0.10.1 for the correction"}, "notes": ["Charges from +2 to −4 were calculated, in a supercell of 52 atoms whose images lie 10.0 Å apart. There, at one mean-value k-point, away from Γ, VASP relaxed 20 defect structures with PBEsol, and then, with r²SCAN, the best at each charge that the defect held. A relaxation stops, often at its first step in the second functional, once it is predicted to gain under 4 meV more in the first or 8 meV in the second, and that gain is counted. One that runs out of steps may have up to 50 meV left. The size correction (after Kumagai and Oba) uses a static permittivity of 8.1 to 16.4 by axis.", "Only the nearest neighbours are listed, so longer bonds may be left out.", "The remaining notes are on the crystal's structure and ground state.", "In a wide-gap oxide of Ti, V, Nb, Ta, Mo or W, the gap in r²SCAN is typically 0 to 15% below the measured edge of absorption, by our tests."], "caution": "Some of these results are doubtful; see the notes after them.", "values": {"stable_charges": null, "transition_levels": null, "formation_energy_with_fermi_level_at_valence_band_top_eV": null, "formation_energy_with_fermi_level_in_mid_gap_eV": null}, "structure": {"cell": {"a": 8.552, "c": 5.214}, "sites": [["Ba", "4c", 0.1731, 0.6731, 0], ["Ti", "2a", 0, 0, 0.4596], ["Si", "4c", 0.3719, 0.8719, 0.4831], ["O", "2a", 0, 0, 0.7833], ["O", "2b", 0.5, 0, 0.3673], ["O", "4c", 0.3736, 0.8736, 0.7884], ["O", "8d", 0.0772, 0.2073, 0.3518]], "relaxed_in": "r²SCAN", "starting_structure": "a measured one from the Crystallography Open Database"}, "ground_state": {"method": "r²SCAN", "program": "our DFT code", "energy_above_hull_meV_per_atom": 0, "magnetic_order": "none"}, "notes_on_the_results": {"notes": ["The band edges are HSE06's, by our DFT code, 5.8 eV apart. Aligned by the mean electrostatic potential, HSE06's valence-band top lies 0.80 eV below r²SCAN's, and its conduction-band bottom 0.70 eV above r²SCAN's, whose gap is 4.36 eV with the supercell's settings. Unless it is said below, a deep level stays put while those edges move, so its depth changes by that edge's shift.", "The defect's levels aren't settled, since at a charge of −1, −2 and −4 the whole cell rearranged. Started from the same rearrangement, the perfect supercell gains nothing that matters in PBEsol, so the rearrangement is the defect's own, and reaches too far for this cell.", "The study goes on without counting those runs of the defect, so none of the numbers below is settled. That leaves no calculated state at a charge of −1, −2 and −4, though one there may be stable. It may lie far lower, so any formation energy below may be far too high, and any charge beyond those that were calculated is a guess. As the Fermi level rises through the gap, the defect's charge goes from +2 to +1, then 0. (+2/+1) lies 0.13 eV above the valence-band top and 5.72 eV below the conduction-band bottom. (+1/0) lies 1.23 eV above the valence-band top and 4.62 eV below the conduction-band bottom.", "At a charge of 0, one O atom nearby moves 2.0 Å, into the empty site, and then has 2 O at 1.46 Å. At a charge of +1, with one unpaired electron and 73% of the atoms' spin on two O, one O atom nearby moves 1.8 Å, into the empty site, and then has 2 O at 1.43 to 1.47 Å. At a charge of +2, one O atom nearby moves 1.4 Å towards the site, and then has 2 O at 1.29 to 1.50 Å, while one other O atom moves 1.3 Å towards the site.", "Formation energy, not settled: 5.90 eV with the Fermi level in mid-gap (4.54 eV at the valence-band top and 5.90 eV at the conduction-band bottom), under the conditions of growth that favour the defect most, with a chemical potential, counted from the element at 0 K, of −8.16 eV for Ti, in equilibrium with O₂ gas at 1000 K and 1 bar and solid BaSiO₃ from the Materials Project. Under the conditions that favour it least, it costs 6.95 eV more.", "At a charge of +1 the defect can capture an electron from the conduction-band bottom, which frees 4.62 eV. Its luminescence isn't settled, since its levels aren't, so these numbers are only for information. The atoms then move, by 7.9 amu^½ Å in mass-weighted distance, and give 1.02 eV to phonons, so the emission peaks at 3.60 eV. Of that relaxation, 0.44 eV is the correction for the cell's size, mostly for the ions' polarisation beyond it. The motion and its forces are only those within the cell. By the forces that set off that motion, the phonons' mean energy is 69 meV, and so the Huang–Rhys factor is 15. That makes the band 0.63 eV wide at half its height in the cold, and 0.67 eV at 300 K. The two states' parabolas cross 3.2 eV up, which is the classical barrier to capture without light. Any error in HSE06's gap passes into these energies.", "At a charge of 0, −1, −2 and −4 at least one starting structure didn't settle, or rearranged the whole cell, and is left out. At a charge of −2 or above, the vacancy's holes can bond the anions around it in many ways. So further starting structures brought those anions together, or moved one towards the empty site. The most promising new structures, if any, were also relaxed in r²SCAN, and count where it finds them clearly lower. A still lower one isn't ruled out. That near the valence-band top, and at so high a charge, (+2/+1) may not lie in the gap at all, given the error of the correction for the cell's size.", "These further numbers aren't settled. States at a charge of −1, −2 and −4 aren't counted, since the whole cell rearranged. If they are counted, then by r²SCAN's own states, at +2, +1, 0, −1, −2 and −4, (0/−1) lies 2.33 eV above the valence-band top, (−1/−4) lies 2.75 eV above the valence-band top and the uncounted state at a charge of −2 misses being stable by 0.76 eV. The formation energy in mid-gap is then 4.79 eV, under the conditions of growth that favour the defect most."], "on_the_method": {"known_error": "This sort of defect wasn't checked systematically, but donors' levels deeper than 0.1 eV were 0.4 eV from measured ones on average, and anion vacancies' 0.6 eV; formation energies were 0.5 eV off for Schottky and Frenkel pairs, nearly all in halides, and a like calculation of neutral oxygen vacancies was 0.8 eV off."}}, "run_times": {"this_property": ["Our DFT code, r²SCAN single point (26 atoms, 24 k-points): 9 s on 4 vCPUs (Intel Xeon 6975P-C).", "Our DFT code, HSE06 single point with band energies (26 atoms, 16 k-points, bands at 5 k-points): 2.0 min on 16 vCPUs (AMD EPYC).", "Our DFT code, r²SCAN single point with band energies (26 atoms, 54 k-points, bands at 4 k-points): 25 s on 4 vCPUs (Intel Xeon 6975P-C).", "Our DFT code, r²SCAN DFPT Γ-point phonons, permittivity and Born charges with their ground state (26 atoms, 24 k-points, further k-points of its own for the field's response): 98 s on 16 vCPUs (AMD EPYC).", "pydefect, finite-size charge corrections, 24 runs: 2 to 3 s each on 4 vCPUs, summing to 50 s.", "Its runs, timed or not, include those on the perfect crystal, and any on an element, but not those behind its hull of competing phases."]}}